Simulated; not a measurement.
{"formula": "LiSr3Cd", "space_group": "Cmcm", "property": "Bader charges", "method": {"name": "r²SCAN, with Bader's analysis of the density", "program": "our DFT code", "known_error": "In our tests on over 100 crystals, our DFT code's and VASP's mean charges of an element differed by 0.01 e in the median, and by about 0.3 e at most, in perchlorates, where our DFT code's match a calculation with all the electrons."}, "notes": ["Sites are numbered by element in the order of the structure's list, and are given only where an element's atoms differ by 0.05 e or more.", "A Bader charge is not an oxidation state: in a salt it's usually smaller, and in an alloy it also counts how the atoms share the space.", "Our own script averages the atoms' charges, and gives any maximum of the density on a bond between two like atoms of a non-metal or metalloid to those atoms.", "Electrons between the atoms, as in an electride, count as an atom's unless the density has a maximum there."], "caution": "Some of these results are doubtful; see the notes after them.", "structure": {"cell": {"a": 5.848, "b": 22.8, "c": 5.852}, "sites": [["Li", "4c", 0, 0.1606, 0.25], ["Sr", "4c", 0, 0.5719, 0.25], ["Sr", "4c", 0, 0.7498, 0.25], ["Sr", "4c", 0, 0.9282, 0.25], ["Cd", "4c", 0, 0.34, 0.25]], "relaxed_in": "r²SCAN", "starting_structure": "a calculated one from the Alexandria database"}, "values": {"mean_charges_e": {"Li": null, "Sr": 0.93, "Cd": -3.17}, "charges_of_unlike_sites_e": {"Sr1": 0.8, "Sr2": 1.13, "Sr3": 0.85}, "mean_basin_volumes_Å3": {"Li": 5.2, "Sr": 32.4, "Cd": 83.0}, "electrons_outside_the_atoms_per_formula_unit": null}, "ground_state": {"method": "r²SCAN", "program": "our DFT code", "energy_above_hull_meV_per_atom": 15, "magnetic_order": "none"}, "notes_on_the_results": {"notes": ["The density has maxima away from the nuclei, whose 0.42 electrons per formula unit belong to no atom.", "Some are so faint that a small change of the density could remove them. Li has +0.81 e with them and about +0.39 without, so its charge is not settled.", "The basins leave out 5% of the cell, where the density is under 0.001 electrons per bohr³ or belongs to no atom."]}, "run_times": {"this_property": ["Our DFT code, r²SCAN single point with Bader charges (10 atoms, 280 k-points): 16 s on 16 vCPUs (Intel Xeon)."]}}